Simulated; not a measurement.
{"formula": "In3SbTe2", "space_group": "Immm", "property": "relaxed structure and formation energy", "method": {"name": "r²SCAN+rVV10", "program": "dft", "known_error": "On compounds with a large volume per atom in our tests, it missed measured formation enthalpies by 0.06 eV per atom and volumes by 1.7% on average. Its competing phases and elements may have used any of our builds. Put on one zero, their energies agreed within 0.13 meV per atom in nine of ten, but about one magnetic run in fifty ended in another state."}, "notes": ["A learned potential took the relaxation's first steps, and DFT finished it. No distortion of lower symmetry was looked for, except any that an order of spins or orbitals brings, so the crystal may be unstable against one.", "The values with spin–orbit coupling rest on a further run, with no atom moved. All the others leave it out.", "The hull is built from a list of measured and predicted phases of these elements, in the same method. Most of those were relaxed by a learned potential and then loosely by DFT, which in a few left the potential's cell as it was.", "The states at the Fermi level are averaged over about 0.1 eV.", "A label such as In1 counts that element's sites, in the structure's order.", "The formation energy is relative to fcc In, rhombohedral Sb and trigonal Te.", "The relaxed crystal is itself among the listed phases, one from the Materials Project."], "structure": {"cell": {"a": 4.344, "b": 6.1, "c": 13.062}, "sites": [["In", "2a", 0, 0, 0], ["In", "4i", 0, 0, 0.3413], ["Sb", "2d", 0.5, 0, 0.5], ["Te", "4j", 0.5, 0, 0.1718]], "relaxed_in": "r²SCAN+rVV10", "before_relaxation": {"source": "a calculated one from the Materials Project", "space_group": "Immm", "cell": {"a": 4.474, "b": 6.252, "c": 13.026}, "sites": [["In", "2a", 0, 0, 0], ["In", "4i", 0, 0, 0.339], ["Sb", "2d", 0.5, 0, 0.5], ["Te", "4j", 0.5, 0, 0.1713]]}}, "values": {"formation_energy_eV_per_atom": -0.316, "energy_above_hull_meV_per_atom": 43, "cohesive_energy_eV_per_atom": 2.94, "band_gap_eV": 0.0, "states_at_fermi_level_per_eV_per_atom": 0.27, "unenhanced_sommerfeld_coefficient_mJ_per_K2_per_mol_of_atoms": 0.64, "density_g_per_cm3": 6.92, "volume_Å3_per_atom": 28.84, "magnetic_order": "none", "formation_energy_with_spin_orbit_eV_per_atom": -0.313, "band_gap_with_spin_orbit_eV": 0.0, "states_at_fermi_level_with_spin_orbit_per_eV_per_atom": 0.27, "dimensions_of_bonding": 3, "is_polar": false, "nearest_neighbours_Å": {"In–Sb": 3.0, "In–Te": 3.05}, "neighbours": {"In1": "2 Sb at 3.05 Å and 4 Te at 3.12 Å", "In2": "2 Sb at 3.00 Å and 4 Te (2 at 3.05 and 2 at 3.10 Å) [InTe₄, all to one side, with angles of 88, 89 and 174°]", "Sb": "6 In (4 at 3.00 and 2 at 3.05 Å) [octahedron]", "Te": "6 In (2 at 3.05, 2 at 3.10 and 2 at 3.12 Å) [TeIn₆ octahedron]"}, "lowest_mixture_of_other_formulas": [{"formula": "InTe", "space_group": "R3m", "share_of_atoms": 0.667, "formation_energy_eV_per_atom": -0.439, "structure_is_by_analogy": true}, {"formula": "InSb", "space_group": "F-43m", "share_of_atoms": 0.333, "formation_energy_eV_per_atom": -0.201, "structure_is_from": "the Materials Project"}], "energy_above_that_mixture_meV_per_atom": 43}, "notes_on_the_results": {"notes": ["Through its 4 Te, In1 shares edges with 4 In, and corners with 12 In (In–Te–In 88 to 180°). Through its 4 Te, In2 shares edges with 5 In, and corners with 10 In (In–Te–In 88 to 180°). That count leaves out Sb.", "Learned potentials relaxed some other structures of this formula and put them higher, and DFT didn't calculate them, so one may still be lower. The nearest are in space groups P-3m1 and P4/nmm, and are estimated to lie about 15 and 65 meV per atom higher.", "No moments survive from a start with parallel spins."]}, "run_times": {"relaxation_and_ground_state": ["r²SCAN+rVV10 single point, 4 runs (6 atoms): from 8 s (48 k-points, spin-polarised) to 15 s (540 k-points) on 4 vCPUs (AMD EPYC), summing to 45 s.", "r²SCAN+rVV10 relaxation, 2 runs (6 atoms): 9 s (240 k-points, 5 steps) and 14 s (540 k-points, 4 steps) on 16 vCPUs (AMD EPYC).", "r²SCAN+rVV10 single point with band energies (6 atoms, 243 k-points, bands at 220 k-points): 9 s on 16 vCPUs (AMD EPYC).", "r²SCAN+rVV10 single point with density of states (6 atoms, 135 k-points, 1,080-point k-mesh for the density of states): 9 s on 16 vCPUs (AMD EPYC).", "r²SCAN+rVV10+SOC single point with density of states (6 atoms, 135 k-points, 1,080-point k-mesh for the density of states): 17 s on 16 vCPUs (AMD EPYC).", "Together these used 18 vCPU-minutes."]}}